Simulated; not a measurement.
{"formula": "C2H3ClOS", "space_group": "Pnma", "property": "electric field gradients and quadrupole couplings", "method": {"name": "r²SCAN+rVV10", "program": "dft", "known_error": "In our tests on 74 crystals, 83 quadrupole couplings of various elements lay typically 10% from the measured ones, and within 25% four times in five, though small ones can be far off."}, "notes": ["The gradients are for atoms at rest. Vzz is the tensor's principal value of largest size. A coupling is the size of eQVzz/h, for the isotope's tabulated quadrupole moment Q (Stone, IAEA, INDC(NDS)-0833, 2021). A site's number counts its element's sites in the structure's order.", "Our tests had no ²H. Where water or a CH₃, NH₃ or NH₄ group turns, a measured coupling is an average, and can be far smaller.", "The remaining notes are on the crystal's structure and ground state.", "In a crystal of molecules, the gap in r²SCAN+rVV10 was typically 35 to 45% narrower than by G₀W₀ in our tests."], "caution": "Some of these results are doubtful; see the notes after them.", "structure": {"cell": {"a": 6.079, "b": 6.38, "c": 11.102}, "sites": [["C", "4c", 0.0724, 0.25, 0.0119], ["C", "4c", 0.4147, 0.25, 0.8583], ["H", "4c", 0.0933, 0.25, 0.6478], ["H", "8d", 0.1522, 0.6093, 0.3168], ["O", "4c", 0.4543, 0.25, 0.5739], ["S", "4c", 0.356, 0.25, 0.0174], ["Cl", "4c", 0.46, 0.25, 0.3382]], "relaxed_in": "r²SCAN+rVV10", "starting_structure": "a measured one from the Crystallography Open Database"}, "values": {"sites": {"C1": {"Vzz_1e21_V_per_m2": -3.09, "asymmetry": 0.42}, "C2": {"Vzz_1e21_V_per_m2": 3.31, "asymmetry": 0.01}, "H1": {"Vzz_1e21_V_per_m2": 2.76, "asymmetry": 0.04, "isotope": "2H", "quadrupole_coupling_size_MHz": 0.191, "highest_NQR_line_MHz": 0.145}, "H2": {"Vzz_1e21_V_per_m2": 2.8, "asymmetry": 0.04, "isotope": "2H", "quadrupole_coupling_size_MHz": 0.194, "highest_NQR_line_MHz": 0.147}, "O": {"Vzz_1e21_V_per_m2": -12.2, "asymmetry": 0.02, "isotope": "17O", "quadrupole_coupling_size_MHz": 7.57, "highest_NQR_line_MHz": 2.27}, "S": {"Vzz_1e21_V_per_m2": 19.7, "asymmetry": 0.94, "isotope": "33S", "quadrupole_coupling_size_MHz": 33.0, "highest_NQR_line_MHz": 18.8}, "Cl": {"Vzz_1e21_V_per_m2": 31.2, "asymmetry": 0.16, "Vzz_axis": "towards a neighbouring C", "isotope": "35Cl", "quadrupole_coupling_size_MHz": 61.7, "highest_NQR_line_MHz": 31.0}}}, "ground_state": {"method": "r²SCAN+rVV10", "program": "dft", "energy_above_hull_meV_per_atom": 214, "magnetic_order": "none"}, "notes_on_the_results": {"notes": ["By Löwdin's projections, Cl's p orbital along the axis of Vzz holds 1.33 electrons, and the two across it 1.92 each on average. These counts move charge from anions to cations, so they compare only between sites with like neighbours, and to about 0.03 electron. In our tests such counts followed large changes of a gradient, but not always those of about 10%.", "Where the asymmetry is near 1, Vzz's sign and axis say little.", "The remaining notes are on the crystal's structure and ground state.", "Its volume ends 7% smaller than in the measured structure from which it began. The calculation leaves out thermal and zero-point expansion."]}, "run_times": {"this_property": ["r²SCAN+rVV10 single point with electric field gradients (32 atoms, 90 k-points): 12 s on 16 vCPUs (Intel Xeon).", "r²SCAN+rVV10 single point (32 atoms, 90 k-points): 17 s on 16 vCPUs (Intel Xeon).", "Together these used 7.7 vCPU-minutes."]}}